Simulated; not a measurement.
{"formula": "Eu2Cr2O7", "space_group": "C2/m", "property": "plasma frequency and Fermi velocity", "method": {"name": "r²SCAN+U (U = 1 eV on Cr)", "program": "The DFT code and BoltzTraP2 26.3.1", "known_error": "In our tests on 28 metals, its plasma frequencies missed the measured ones by 13% in the median and were mostly too high, most of all in the magnets Fe and FeSn, at 1.7 and 2.6 times the measured."}, "notes": ["BoltzTraP2 interpolated the bands from 2741 irreducible k-points. The sums over the Fermi surface are at 300 K, without spin–orbit coupling. The plasma frequency is Drude's, unscreened. All electrons are taken to have one mean free path λ, which isn't calculated. Correlations that make electrons heavier are left out.", "These figures depend on the U, and this method can leave a real Mott insulator metallic.", "These are the figures of the magnetic order that is given, and can change much with that order.", "The remaining notes are on the crystal's structure and ground state.", "r²SCAN can make the volume of a compound of divalent Eu 5% too small. It also binds trivalent Eu too weakly, by about 0.6 eV for each Eu atom beyond its usual error, in our test against measurement.", "r²SCAN+U can choose the wrong magnetic order, or give one to a crystal that really has none."], "caution": "Some of these results are doubtful; see the notes after them.", "values": {"plasma_frequency_eV": 0.78, "rms_fermi_velocity_1e5_m_per_s": 0.6, "resistivity_times_mean_free_path_1e-16_ohm_m2": 57.8, "lowest_plasma_frequency_eV": 0.55, "highest_plasma_frequency_eV": 0.96, "resistivity_times_mean_free_path_along_best_axis_1e-16_ohm_m2": 40.4, "resistivity_times_mean_free_path_along_worst_axis_1e-16_ohm_m2": 99.0, "spin_polarisation_of_current_percent": 100}, "structure": {"cell": {"a": 7.256, "b": 9.51, "c": 4.947, "beta": 102.26}, "sites": [["Eu", "4g", 0, 0.3052, 0], ["Cr", "4i", 0.2232, 0, 0.4098], ["O", "2c", 0, 0, 0.5], ["O", "4i", 0.3875, 0, 0.7195], ["O", "8j", 0.2378, 0.1502, 0.2175]], "relaxed_in": "r²SCAN+U (U = 1 eV on Cr)", "starting_structure": "a calculated one from the Alexandria database"}, "ground_state": {"method": "r²SCAN+U", "program": "dft", "energy_above_hull_meV_per_atom": 125, "magnetic_order": "ferromagnetic"}, "notes_on_the_results": {"notes": ["The plasma frequency is 0.96 eV at 5° from the normal to the ab plane, 0.76 at 5° from a and 0.55 along b, with a root mean square of 0.78.", "The resistivity times λ is 40.4 × 10⁻¹⁶ Ω m² at 14° from the normal to the ab plane, 58.7 at 14° from a and 99.0 along b, with a harmonic mean of 57.8.", "The mean plasma frequency is 0.78 eV for the majority spin and 0.00 eV for the minority spin, which add in squares. In these sums the two spins have 0.97 and 0.00 states per eV and atom. With one relaxation time, the current's spin polarisation is 100%, in favour of the majority spin.", "r²SCAN+U puts europium's filled 4f states too high, so the real crystal may be a semiconductor, with no Fermi surface.", "The remaining notes are on the crystal's structure and ground state.", "Another structure of this formula, one built by analogy in space group I4_1/a, lies 55 meV per atom below the crystal.", "Its Eu has a moment of about 6 μB, which marks it as trivalent, or nearly so. The real trivalent ion has no moment in its ground state, since its orbital moment, which is left out here, cancels its spin. r²SCAN+U also puts its one empty majority-spin 4f level at or just above the Fermi level, which closes any real gap or makes it far too narrow.", "r²SCAN puts europium's filled 4f states too high, which often closes a gap, and then makes its magnetic order unreliable. In that functional the crystal's electrons nearly fill whole bands, so the real one may well be a semiconductor."]}, "run_times": {"this_property": ["r²SCAN+U single point with band energies, 12 runs (11 atoms, 720 k-points, spin-polarised): from 29 s (bands at 489 k-points) to 89 s (bands at 548 k-points) on 16 vCPUs, summing to 12 min.", "BoltzTraP2, band interpolation and Boltzmann transport, 4 runs (11 atoms, 6 bands): from 4 s (138 irreducible k-points) to 38 s (2,741 irreducible k-points) on 4 vCPUs (AMD EPYC), summing to 52 s.", "Together these used 3.4 vCPU-hours."]}}